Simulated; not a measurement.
{"formula": "Ti3TaC2As2", "space_group": "P3m1", "property": "relaxed structure and formation energy", "method": {"name": "r²SCAN", "program": "dft", "known_error": "On compounds other than oxides and halides in our tests, it missed measured formation enthalpies by 0.06 eV per atom and volumes by 1.6% on average. Its competing phases and elements may have used any of our builds. Put on one zero, their energies agreed within 0.13 meV per atom in nine of ten, but about one magnetic run in fifty ended in another state."}, "notes": ["A learned potential took the relaxation's first steps, and DFT finished it. No distortion of lower symmetry was looked for, except any that an order of spins or orbitals brings, so the crystal may be unstable against one.", "The values with spin–orbit coupling rest on a further run, with no atom moved. All the others leave it out.", "The hull is built from a list of measured and predicted phases of these elements, in the same method. Most of those were relaxed by a learned potential and then loosely by DFT, which in a few left the potential's cell as it was.", "In our tests the cohesive energies of 22 transition metals missed by 0.4 eV per atom on average, and a compound carries its elements' errors in proportion.", "The states at the Fermi level are averaged over about 0.1 eV.", "A label such as Ti1 counts that element's sites, in the structure's order.", "The formation energy is relative to ω-Ti (lower in r²SCAN than its usual form), bcc Ta, graphite and black As (not its usual form).", "Our list of phases has no other structure of this formula, so none was compared."], "structure": {"cell": {"a": 3.245, "c": 11.832}, "sites": [["Ti", "1a", 0, 0, 0], ["Ti", "1a", 0, 0, 0.306], ["Ti", "1b", "1/3", "2/3", 0.4966], ["Ta", "1b", "1/3", "2/3", 0.8068], ["C", "1c", "2/3", "1/3", 0.4013], ["C", "1c", "2/3", "1/3", 0.9059], ["As", "1a", 0, 0, 0.6498], ["As", "1b", "1/3", "2/3", 0.1532]], "relaxed_in": "r²SCAN", "before_relaxation": {"source": "a calculated one from the Open Quantum Materials Database", "space_group": "P3m1", "cell": {"a": 3.235, "c": 11.995}, "sites": [["Ti", "1a", 0, 0, 0], ["Ti", "1a", 0, 0, 0.3097], ["Ti", "1b", "1/3", "2/3", 0.4973], ["Ta", "1b", "1/3", "2/3", 0.8086], ["C", "1c", "2/3", "1/3", 0.4034], ["C", "1c", "2/3", "1/3", 0.907], ["As", "1a", 0, 0, 0.6502], ["As", "1b", "1/3", "2/3", 0.1549]]}}, "values": {"formation_energy_eV_per_atom": -0.952, "energy_above_hull_meV_per_atom": 31, "cohesive_energy_eV_per_atom": 6.32, "band_gap_eV": 0.0, "states_at_fermi_level_per_eV_per_atom": 0.48, "unenhanced_sommerfeld_coefficient_mJ_per_K2_per_mol_of_atoms": 1.14, "density_g_per_cm3": 7.67, "volume_Å3_per_atom": 13.49, "magnetic_order": "none", "formation_energy_with_spin_orbit_eV_per_atom": -0.952, "band_gap_with_spin_orbit_eV": 0.0, "states_at_fermi_level_with_spin_orbit_per_eV_per_atom": 0.48, "dimensions_of_bonding": 3, "is_polar": true, "nearest_neighbours_Å": {"Ti–C": 2.18, "Ta–C": 2.21, "Ti–As": 2.6}, "neighbours": {"Ti1": "3 C at 2.18 Å, 3 As at 2.61 Å, 3 Ta at 2.96 Å and 6 Ti at 3.25 Å [TiC₃As₃ octahedron, angles 77 to 96°]", "Ti2 and Ti3": "3 C at 2.19 Å, 3 As at 2.60 to 2.61 Å and 9 Ti at 2.93 to 3.25 Å [TiC₃As₃ octahedron, angles 77 to 96°]", "Ta": "3 C at 2.21 Å, 3 As at 2.64 Å, 3 Ti at 2.96 Å and 6 Ta at 3.25 Å [TaC₃As₃ octahedron, angles 76 to 94°]", "C1": "6 Ti at 2.19 Å", "C2": "3 Ti at 2.18 Å and 3 Ta at 2.21 Å", "As1": "3 Ti at 2.61 Å and 3 Ta at 2.64 Å", "As2": "6 Ti (3 at 2.60 and 3 at 2.61 Å)"}, "lowest_mixture_of_other_formulas": [{"formula": "TiAs", "space_group": "P6_3/mmc", "share_of_atoms": 0.5, "formation_energy_eV_per_atom": -1.06, "structure_is_from": "the Materials Project"}, {"formula": "TiTaC2", "space_group": "I4_1/amd", "share_of_atoms": 0.5, "formation_energy_eV_per_atom": -0.906, "structure_is_from": "our own calculations"}], "energy_above_that_mixture_meV_per_atom": 31}, "notes_on_the_results": {"notes": ["Through its 3 C and 3 As, Ti1 shares a face with 1 Ti, edges with 6 Ti and 3 Ta, and corners with 6 Ti (Ti–As–Ti 138°) and 3 Ta. Through its 3 C and 3 As, Ti2 shares a face with 1 Ti, edges with 9 Ti, and corners with 9 Ti (Ti–C/As–Ti 138 to 180°). Through its 3 C and 3 As, Ti3 shares a face with 1 Ta, edges with 9 Ti, and corners with 3 Ti (Ti–C–Ti 180°) and 6 Ta. Through its 3 C and 3 As, Ta shares a face with 1 Ti, edges with 3 Ti and 6 Ta, and corners with 9 Ti.", "No lower state came from starting with parallel or opposed spins."]}, "run_times": {"relaxation_and_ground_state": ["The learned potential PET-MAD, first guess at the structure, which DFT may not use (8 atoms): 9 s on 4 vCPUs (AMD EPYC).", "r²SCAN single point, 11 runs (8 atoms): from 11 s (363 k-points, light settings) to 25 s (972 k-points) on 4 vCPUs (AMD EPYC), summing to 3.1 min.", "r²SCAN single point, 2 runs (16 atoms, spin-polarised, light settings): 25 s (216 k-points) and 29 s (288 k-points) on 16 vCPUs (AMD EPYC).", "r²SCAN relaxation (8 atoms, 450 k-points, 5 steps): 10 s on 16 vCPUs (AMD EPYC).", "r²SCAN single point with band energies (8 atoms, 576 k-points, bands at 230 k-points): 11 s on 16 vCPUs (AMD EPYC).", "r²SCAN single point with density of states (8 atoms, 225 k-points, 1,800-point k-mesh for the density of states): 26 s on 4 vCPUs (AMD EPYC).", "r²SCAN+SOC single point with density of states (8 atoms, 225 k-points, 1,800-point k-mesh for the density of states): 22 s on 16 vCPUs (AMD EPYC).", "Together these used 41 vCPU-minutes."]}}